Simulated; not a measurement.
{"formula": "FeB2", "space_group": "Pnma", "property": "spin–orbit splittings at the band edges", "method": {"name": "r²SCAN with spin–orbit coupling", "program": "dft", "known_error": "In our tests on 11 semiconductors with no atom heavier than tellurium, r²SCAN's split-off energies were typically 5% under the measured ones (in Carrier and Wei, arXiv:cond-mat/0403409), while its gaps are usually too narrow, and its spin splittings have had only one test against measurement (Sakano et al., arXiv:1205.3005)."}, "notes": ["The bands, and so the gap, were made self-consistent with spin–orbit coupling, with no atom moved.", "The crystal has an inversion, which with time reversal keeps every level twofold, so no band's spins are split.", "Coordinates of k are in the reciprocal axes of the conventional cell.", "The remaining notes are on the crystal's structure and ground state.", "r²SCAN puts the magnetic metals Cr, Fe and Co too low in energy beside many of their compounds, so one that has been made can seem unstable, most of all where that element is among its competing phases.", "In an intermetallic compound, boride, carbide or silicide of a transition metal, the gap in r²SCAN can be too wide as well as too narrow."], "structure": {"cell": {"a": 4.788, "b": 4.775, "c": 3.714}, "sites": [["Fe", "4c", 0.0194, 0.25, 0.1248], ["B", "8d", 0.1615, 0.0687, 0.607]], "relaxed_in": "r²SCAN", "starting_structure": "a calculated one from the Materials Project"}, "values": {"r²SCAN_gap_without_the_coupling_eV": 0.54, "r²SCAN_gap_with_the_coupling_eV": 0.54, "valence_top_at": "zone-boundary point k = (0, 0.5, 0.5)", "conduction_bottom_at": "zone-boundary point k = (0.5, 0, 0.5)", "valence_spin_splitting_meV": 0, "valence_spin_splitting_coefficient_α_eV_Å": 0, "conduction_spin_splitting_meV": 0, "conduction_spin_splitting_coefficient_α_eV_Å": 0}, "ground_state": {"method": "r²SCAN", "program": "dft", "energy_above_hull_meV_per_atom": 40, "magnetic_order": "none"}, "notes_on_the_results": {"notes": ["Without the coupling, neither edge is a threefold level that lies clear of the other bands, so no split-off energy is given."]}, "run_times": {"this_property": ["r²SCAN+SOC single point with band energies (12 atoms, 160 k-points, with a search for the band edges over many further k-points): 9 s on 16 vCPUs (AMD EPYC)."]}}